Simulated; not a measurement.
{"formula": "Ge3SCl4", "space_group": "Cc", "property": "orbital make-up of the electronic states", "method": {"name": "r²SCAN+rVV10, with Löwdin's projections of the states", "program": "our DFT code", "known_error": "In our tests on 61 crystals, our DFT code and VASP agreed within 0.05 eV on a centre and 1 point on a share nine times in ten, but another choice of orbitals often changes a share by 10 to 60% of itself, and typically moves a centre by 0.1 eV, or by 0.3 for an early metal's d and 0.7 for a metal's p."}, "notes": ["Our DFT code projects the states on free atoms' orbitals, made orthogonal by Löwdin's method, and our own script averages over energy, so counts and shares are approximate.", "A shell's centre is the mean energy of the middle 80% of its filled states, over all its element's atoms, and its marks are the means around their 10% and 90% points. Its count includes its share of the bonds, so a formally empty shell has one too.", "Energies are from the valence-band top, and states are counted down to −17 eV. A shell may have gaps between its marks, so its centre is a mean and needn't be a level. Weight in a distant band can pull a mark far out, and the centre too.", "The shares of the highest filled and the lowest empty state are means over any states that are degenerate with them. Those within 0.3 eV can differ, since a flatter band nearby can outweigh that state.", "The rest of the states lies in shells that aren't named, such as most elements' outer s, or in no orbital, as between the atoms.", "The remaining notes are on the crystal's structure and ground state.", "The gap of a halide in r²SCAN+rVV10 is typically 25 to 35% too narrow, by our tests."], "values": {"filled_shells": {"Ge 4s": {"electrons_per_atom": 1.9, "centre_eV": -5.73, "lower_mark_eV": -10.5, "upper_mark_eV": -0.4}, "Ge 4p": {"electrons_per_atom": 1.7, "centre_eV": null, "lower_mark_eV": null, "upper_mark_eV": -0.5}, "S 3p": {"electrons_per_atom": 4.5, "centre_eV": -2.23, "lower_mark_eV": -6.5, "upper_mark_eV": -0.3}, "Cl 3p": {"electrons_per_atom": 5.3, "centre_eV": -2.74, "lower_mark_eV": -5.2, "upper_mark_eV": -1.1}}, "shares_within_0.3_eV_of_the_valence_band_top_percent": {"Cl 3p": 32, "S 3p": 27, "Ge 4s": 24, "Ge 4p": 17, "the rest": 1}, "shares_within_0.3_eV_of_the_conduction_band_bottom_percent": {"Ge 4p": 69, "Cl 3p": 13, "S 3p": 4, "Ge 4s": 3, "the rest": 11}, "shares_of_the_highest_filled_state_percent": {"S 3p": 34, "Cl 3p": 30, "Ge 4s": 23, "Ge 4p": 11, "the rest": 1}, "shares_of_the_lowest_empty_state_percent": {"Ge 4p": 66, "Cl 3p": 14, "Ge 4s": 4, "S 3p": 4, "the rest": 10}}, "structure": {"cell": {"a": 15.136, "b": 6.556, "c": 10.279, "beta": 124.18}, "sites": [["Ge", "4a", 0, 0.0614, 0], ["Ge", "4a", 0.0975, 0.4797, 0.6552], ["Ge", "4a", 0.2854, 0.0767, 0.9293], ["S", "4a", 0.4527, 0.2536, 0.0763], ["Cl", "4a", 0.0089, 0.2372, 0.2208], ["Cl", "4a", 0.1872, 0.3916, 0.9255], ["Cl", "4a", 0.232, 0.1768, 0.6756], ["Cl", "4a", 0.3349, 0.3028, 0.3206]], "relaxed_in": "r²SCAN+rVV10", "starting_structure": "a calculated one from the Alexandria database"}, "ground_state": {"method": "r²SCAN+rVV10", "program": "our DFT code", "energy_above_hull_meV_per_atom": 83, "magnetic_order": "none"}, "notes_on_the_results": {"notes": ["Part of Ge 4p lies far down, among the s bands, which pull its lower mark down to −14.3 eV, and can pull its centre too, which comes out at −4.13 eV, so neither is given as a value."]}, "run_times": {"this_property": ["Our DFT code, r²SCAN+rVV10 single point with density of states (16 atoms, 5×5×5 k-mesh, 10×10×10 k-mesh for the density of states): 2.3 min on 16 vCPUs (Intel Xeon)."]}}